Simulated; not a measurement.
{"formula": "RbPuTeCl2", "space_group": "Cmcm", "property": "band gap", "method": {"name": "HSE06, without phonons or spin–orbit coupling", "program": "dft", "known_error": "We have no test on such magnets, and in our tests on four magnetic dioxides of actinides HSE06 missed the measured gap by 0.3 eV on average."}, "notes": ["HSE06 with spin–orbit coupling isn't set up here for magnets.", "Spin–orbit coupling, which is left out, splits a partly filled f shell, and may change this gap markedly.", "Coordinates of k are in the reciprocal axes of the conventional cell.", "The remaining notes are on the crystal's structure and ground state.", "A partly filled 5f shell has several states in r²SCAN, and a calculation can end in one that is up to 0.1 eV per atom above the lowest, with another gap and another ranking of the magnetic orders. In our tests, r²SCAN's volumes for metals with moments on plutonium ran from 6% too small to 10% too large.", "The ground state's moments on plutonium are the spins alone, without the orbital moments that spin–orbit coupling brings. The real moments on plutonium, and their order, may be quite different, and in many such metals they vanish.", "DFT can miss strong correlation in the 5f bands of plutonium, so the real states at the Fermi level may be quite different.", "Without a U, r²SCAN+rVV10 can turn an insulating oxide or halide with moments into a metal.", "r²SCAN+rVV10 can give a metal moments that are too large, or that the real one lacks, and can choose the wrong order."], "caution": "Some of these results are doubtful; see the notes after them.", "structure": {"cell": {"a": 4.456, "b": 17.282, "c": 8.907}, "sites": [["Rb", "4c", 0, 0.2806, 0.25], ["Pu", "4a", 0, 0, 0], ["Te", "4c", 0, 0.5067, 0.25], ["Cl", "8f", 0, 0.1547, 0.518]], "relaxed_in": "r²SCAN+rVV10", "starting_structure": "a calculated one from the Alexandria database"}, "values": {"band_gap_eV": 1.18, "gap_type": "direct", "valence_top_at": "zone-boundary point k = (0, 1, 0)", "conduction_bottom_at": "zone-boundary point k = (0, 1, 0)", "least_direct_gap_eV": 1.18, "band_gap_with_spin_orbit_eV": null}, "ground_state": {"method": "r²SCAN+rVV10", "program": "dft", "energy_above_hull_meV_per_atom": 59, "band_gap_eV": 0.0, "band_gap_with_spin_orbit_eV": 0.0, "magnetic_order": "ferromagnetic", "kind_of_order_is_decided_in_this_method": false}, "notes_on_the_results": {"notes": ["Both edges belong to the majority spin.", "The valence bands are as high at Γ, to within 0.01 eV.", "HSE06's state is the lower of two that were found with the d or f orbitals filled differently, by 5 meV per atom.", "The structure was relaxed as a metal's, since r²SCAN+rVV10 leaves it no gap.", "The remaining notes are on the crystal's structure and ground state.", "The magnetic order is undecided, since the lowest states are too close to rank with confidence.", "The gap depends on the order: in r²SCAN+rVV10 and on the same k-points, another state, with opposed spins and no net moment, has a gap of 0.64 eV.", "Spin–orbit coupling takes the ground state's density of states at the Fermi level from 0.08 to 0.27 per eV per atom."]}, "run_times": {"this_property": ["HSE06 single point with band energies (10 atoms, 48 k-points, bands at 3 k-points, spin-polarised): 16 min on 16 vCPUs (Intel Xeon).", "HSE06 single point with band energies (10 atoms, 48 k-points, bands at 3 k-points, spin-polarised): 7.1 min on 32 vCPUs (Intel Xeon).", "PBEsol+U single point, 3 runs (10 atoms, 10 k-points, spin-polarised): 22 to 84 s each on 4 vCPUs (Intel Xeon), summing to 2.4 min.", "PBEsol+U search for the lowest filling of the orbitals (10 atoms, 10 k-points, spin-polarised, light settings): 4.1 min on 4 vCPUs (Intel Xeon).", "Together these used 8.6 vCPU-hours."]}}